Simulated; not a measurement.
{"formula": "Ba2Ca2Bi2O", "space_group": "I4/mmm", "property": "surface energy and band edges", "of": {"face": "(2 1 0)", "termination": "Ba2Ca2Bi2O, with Ba2Ca2Bi2O at 1.10 Å beneath it as cut"}, "method": {"name": "r²SCAN+rVV10 on a slab, with HSE06 for the band edges that are marked so", "program": "dft", "known_error": "In our tests on ten faces, ionisation energies were on average 0.4 eV off in HSE06 and 0.8 in r²SCAN, and up to 1.1 and 1.7 too low (MgO), and seven faces' affinities 0.3 and 0.4 eV off on average, and up to 0.9 and 1.2; the surface energy is untested."}, "notes": ["The band edges given are the crystal's own.", "The surface stress is rough: in our test on one face of a metal, it went from 0.8 to 1.9 N/m with the mesh and the thickness.", "The cut breaks 8.1 Ba–Bi (3.55 Å), 6.1 Ca–Bi (3.36 Å) and 3.1 Ca–O (2.47 Å) bonds per nm², for the two new faces together.", "The slab is bare and stoichiometric. A learned potential (PET-OMat) chose its cut and starting positions, from which r²SCAN+rVV10 relaxed it, with its middle held. A reconstruction may have been missed.", "The remaining notes are on the crystal's structure and ground state.", "The ground state's two gaps alone don't show whether spin–orbit coupling has inverted the bands.", "Without spin–orbit coupling, the gap in r²SCAN+rVV10 of a compound of Pb, Bi or Po can be far wider than the real one, as it is in PbTe and Bi₂Te₃.", "With spin–orbit coupling a gap in r²SCAN+rVV10 is usually too narrow, unless the bands are inverted, so it needn't be nearer the real one than the gap without."], "caution": "Some of these results are doubtful; see the notes after them.", "structure": {"cell": {"a": 4.935, "c": 17.82}, "sites": [["Ba", "4e", 0, 0, 0.1639], ["Ca", "4c", 0, 0.5, 0], ["Bi", "4e", 0, 0, 0.372], ["O", "2a", 0, 0, 0]], "relaxed_in": "r²SCAN+rVV10", "starting_structure": "a calculated one, made by putting other elements into a structure from the Materials Project or the Crystallography Open Database and relaxing it with the learned potential PET-OMat", "slab": {"atoms": 105, "thickness_A": 16.6, "surface_cell": {"a": 11.03, "b": 17.82, "gamma": 90.0}}}, "values": {"surface_energy_J_per_m2": 0.93, "ionisation_energy_eV": 3.35, "electron_affinity_eV": 2.7, "ionisation_energy_hse06_eV": 3.41, "electron_affinity_hse06_eV": 2.54, "work_function_eV": 3.02, "gap_at_face_eV": 0.0, "tensile_surface_stress_averaged_over_directions_N_per_m": 0.2, "outer_atoms_move_out_from_slab_middle_A": {"Ba": 0.12, "Ca": -0.34, "Bi": -0.05, "O": -0.39}}, "ground_state": {"method": "r²SCAN+rVV10", "program": "dft", "energy_above_hull_meV_per_atom": 0, "magnetic_order": "none"}, "notes_on_the_results": {"notes": ["The face has states of its own at the Fermi level. Moments or a larger reconstruction could open a gap and lower the energy.", "HSE06 was run on a mesh that is coarse for a slab with no gap, so its band edges are less sure.", "The values leave out spin–orbit coupling, which takes the crystal's gap from 0.65 to 0.10 eV, and can move both band edges. If it inverts the bands, the real face may have states that cross the gap."]}, "run_times": {"this_property": ["The learned potential PET-OMat, first guess at the structure, which DFT may not use (7 atoms): 8 s on 4 vCPUs (AMD EPYC).", "The learned potential PET-OMat, screening and relaxations of candidate slabs, 3 runs (at most 128 atoms): from 45 s (1 face) to 2.4 min (13 faces) on 16 vCPUs (AMD EPYC), summing to 4.0 min.", "r²SCAN+rVV10 relaxation in a fixed cell, 8 runs (cell with vacuum): from 7 s (21 atoms, 25 k-points, 2 steps) to 7.7 min (105 atoms, 12 k-points, 7 steps) on 16 vCPUs, summing to 16 min.", "r²SCAN+rVV10 single point, 4 runs: from 10 s (7 atoms, 144 k-points) to 25 s (21 atoms, 36 k-points, cell with vacuum) on 4 vCPUs (AMD EPYC), summing to 65 s.", "r²SCAN+rVV10 single point, 8 runs: from 15 s (35 atoms, 10 k-points, cell with vacuum) to 4.4 min (105 atoms, 20 k-points, cell with vacuum) on 16 vCPUs, summing to 12 min.", "r²SCAN+rVV10 single point with band energies, 2 runs (cell with vacuum): 14 s (21 atoms, 36 k-points, bands at 17 k-points) and 7.2 min (105 atoms, 20 k-points, bands at 12 k-points) on 16 vCPUs (AMD EPYC).", "r²SCAN+rVV10 single point with band energies, 2 runs (7 atoms, bands at 1 k-point): 6 s (64 k-points) and 8 s (147 k-points) on 4 vCPUs (AMD EPYC).", "HSE06 single point (7 atoms, 64 k-points): 12 s on 16 vCPUs (AMD EPYC).", "HSE06 single point, 3 runs (cell with vacuum): from 17 s (14 atoms, 16 k-points) to 5.8 min (70 atoms, 4 k-points) on 16 vCPUs (AMD EPYC), summing to 8.3 min.", "Together these used 13 vCPU-hours.", "These runs were for 3 cuts of its faces together."]}}